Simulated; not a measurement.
{"formula": "Ga2Se2S", "space_group": "I4_1md", "property": "lattice thermal conductivity", "of": {"temperature_K": 300}, "method": {"name": "the phonons' Boltzmann equation with three-phonon, four-phonon and isotope scattering, and wave-like tunnelling between branches, on forces from r²SCAN+rVV10", "program": "The DFT code, phono3py 4.13 and FourPhonon 1.3, with our own scripts for the force constants", "known_error": "In our test of r²SCAN near 300 K on 44 crystals that are bonded in three dimensions, it lay typically 13% above single crystals' measured values and 50% above polycrystals', and one in ten was off by a factor of 2."}, "notes": ["The crystal is taken as perfectly ordered, and any mixing of its elements on one kind of site, as in a solid solution, would usually lower the conductivity, and greatly if their masses differ widely.", "The conductivity is a mean over directions, for the perfect lattice as it is at 0 K, whether or not that survives to this temperature.", "The force constants were fitted to the forces in 128 randomly displaced supercells, with Born charges found by perturbation theory with r²SCAN.", "The strongest bonds set the cubic forces' share, which says little of a loosely held atom.", "The carriers' medians are weighted by the heat that each mode carries, and that of the free path needn't be the product of the other two. These medians follow whichever modes still carry the heat, so more scattering can raise them.", "Branches are counted from the lowest at each wavevector.", "The phonons' mesh has 810 wavevectors, and a listed mode's share of the heat is that of all its equivalent wavevectors together. The modes nearest Γ also stand for the longer waves that the mesh misses, so their shares, and those of the lowest frequencies, depend on the mesh. The four-phonon rates are sampled at random, so the lifetime and share of a mode that is scattered mostly that way can be far off.", "Tunnelling between branches is in the conductivity, and is left out of the shares of the heat and of the medians.", "Wavevectors q are in the reciprocal axes of the conventional cell.", "The remaining notes are on the crystal's structure and ground state.", "The gap in r²SCAN+rVV10 is typically 20 to 30% too narrow, by our tests."], "caution": "The crystal's structure or ground state is in some doubt; see the notes after the results.", "structure": {"cell": {"a": 6.964, "c": 11.12}, "sites": [["Ga", "8b", 0, 0.2374, 0], ["Se", "8b", 0, 0.2436, 0.2167], ["S", "4a", 0, 0, 0.6353]], "relaxed_in": "r²SCAN+rVV10", "starting_structure": "a calculated one from the Alexandria database"}, "values": {"conductivity_W_per_m_K": 2.7, "conductivity_by_axis_W_per_m_K": {"a": 2.9, "b": 2.9, "c": 2.3}, "isotopically_pure_conductivity_W_per_m_K": 2.7, "conductivity_in_100_nm_grains_W_per_m_K": 1.7, "conductivity_by_axis_within_one_100_nm_grain_W_per_m_K": {"a": 1.9, "b": 1.9, "c": 1.2}, "frequency_below_which_heat_is_carried_in_100_nm_grains_cm-1": {"50%": 40, "90%": 151}, "percent_of_heat_by_the_lowest_three_branches_in_100_nm_grains": 66, "lattice_thermal_diffusivity_mm2_per_s": 1.9, "isochoric_heat_capacity_MJ_per_m3_K": 1.42, "heat_carriers": {"median_free_path_nm": 41, "median_speed_km_per_s": 2.0, "median_lifetime_ps": 19, "percent_of_heat_capacity_that_carries_half_the_heat": 0.85}, "frequency_below_which_heat_is_carried_cm-1": {"50%": 29, "90%": 137}, "percent_of_heat_by_frequency_cm-1": {"0 to 20": 21, "20 to 40": 45, "40 to 60": 14, "60 to 80": 5, "80 to 100": 2, "100 to 120": 2, "120 to 140": 2, "140 to 160": 4, "over 160": 5}, "percent_of_heat_by_branch": {"1": 22, "2": 36, "3": 19, "4": 2, "5": 3, "6": 2, "7 to 30": 15}, "modes_that_carry_the_most_heat": [{"branch": 2, "at": "q = (1/9, 0, 0)", "equivalent_wavevectors": 4, "frequency_cm-1": 12, "speed_km_per_s": 2.2, "lifetime_ps": 240, "percent_of_heat": 6.4}, {"branch": 3, "at": "q = (1/9, 0, 1/5)", "equivalent_wavevectors": 8, "frequency_cm-1": 29, "speed_km_per_s": 3.6, "lifetime_ps": 30, "percent_of_heat": 3.9}, {"branch": 2, "at": "q = (1/9, 1/9, 1/5)", "equivalent_wavevectors": 8, "frequency_cm-1": 25, "speed_km_per_s": 2.5, "lifetime_ps": 64, "percent_of_heat": 3.4}, {"branch": 2, "at": "q = (1/9, 0, 1/5)", "equivalent_wavevectors": 8, "frequency_cm-1": 20, "speed_km_per_s": 2.4, "lifetime_ps": 56, "percent_of_heat": 3.4}, {"branch": 2, "at": "q = (0, 0, 1/5)", "equivalent_wavevectors": 2, "frequency_cm-1": 13, "speed_km_per_s": 2.0, "lifetime_ps": 230, "percent_of_heat": 2.8}, {"branch": 1, "at": "q = (0, 0, 1/5)", "equivalent_wavevectors": 2, "frequency_cm-1": 13, "speed_km_per_s": 2.0, "lifetime_ps": 230, "percent_of_heat": 2.8}, {"branch": 2, "at": "q = (1/9, 1/9, 0)", "equivalent_wavevectors": 4, "frequency_cm-1": 21, "speed_km_per_s": 2.7, "lifetime_ps": 81, "percent_of_heat": 2.6}, {"branch": 3, "at": "q = (0, 0, 1/5)", "equivalent_wavevectors": 2, "frequency_cm-1": 21, "speed_km_per_s": 3.4, "lifetime_ps": 71, "percent_of_heat": 2.6}], "heat_capacity_weighted_anharmonic_linewidth_percent_of_frequency": 2.1, "that_linewidth_without_four_phonon_scattering_percent": 0.8, "cubic_forces_at_classical_thermal_displacements_percent_of_harmonic": 18, "four_phonon_percent_of_heat_carrying_phonons_scattering": 29, "tunnelling_percent_of_conductivity": 5}, "ground_state": {"method": "r²SCAN+rVV10", "program": "dft", "energy_above_hull_meV_per_atom": 54, "magnetic_order": "none"}, "notes_on_the_results": {"notes": ["The conductivity would be 62% higher without four-phonon scattering, and 3% lower in the relaxation-time approximation. The rise without four-phonon scattering is more than those collisions' share suggests, partly since it rests on modes with little other scattering, which are sampled coarsely.", "Our own correction for the longest sound waves, which phono3py's mesh samples poorly, gives 14% of the conductivity.", "The grains' walls are taken to scatter every phonon. The conductivity in grains includes 0.13 W/(m K) of tunnelling, which was calculated again with the walls' scattering added to the modes' widths. The values by axis within one grain include tunnelling.", "Tunnelling isn't calculated again for the mean values without four-phonon scattering and with one isotope of each element, but is held at 0.12 W/(m K).", "By the fitted force constants, the lowest optical mode at Γ is 53 cm⁻¹, moving the atoms mostly perpendicular to c, with 57% of its kinetic energy on Se and 43% on Ga; and the lowest mode of the waves that double the cell, at q = (1/2, 0, 1/2), is 17 cm⁻¹, moving the atoms mostly perpendicular to c, with 47% of its kinetic energy on Se, 36% on Ga and 17% on S. Under 40 cm⁻¹ the fit can be off by tens of cm⁻¹, and can hide a weak instability. A mode can be low because its atoms are heavy, so these shares needn't show which atom is held most loosely.", "A separate calculation of its harmonic spectrum, by frozen waves, found no imaginary mode at its own wavevectors.", "The remaining notes are on the crystal's structure and ground state.", "Another structure of this formula, one from OQMD in space group Cc, lies 50 meV per atom below the crystal."]}, "run_times": {"this_property": ["Drawing of randomly displaced supercells: 2 s on 4 vCPUs (Intel Xeon).", "r²SCAN+rVV10 single point, 132 runs: from 7 s (30 atoms, 9 k-points) to 31 s (50 atoms, 6 k-points) on 16 vCPUs, summing to 31 min.", "r²SCAN DFPT permittivity and Born charges with their ground state (10 atoms, 75 k-points, further k-points of its own for the field's response): 28 s on 16 vCPUs (Intel Xeon).", "phono3py and FourPhonon, phonon Boltzmann transport with three-phonon scattering and randomly sampled four-phonon processes, after a fit of force constants to given forces (10 atoms, 810 three-phonon q-points): 2.4 min on 16 vCPUs (AMD EPYC).", "Together these used 9.0 vCPU-hours."]}}